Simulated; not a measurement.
{"what": "Modifying a surface, as before an etch: added HCl, on AlN(0001), with NH₂ on three in four of the top Al atoms and NH₃ on the rest", "coverage": "2 HCl molecules in the cell, which is 2.0 per nm², or 1/6 for each (1×1) cell of the unreconstructed face", "series": "The coverage changes, through 1, 2, 4, 6 and 8 in the cell.", "method": "Plane-wave PAW DFT in our DFT code, with a smooth cutoff centred on 570 eV, a Γ-centred 2×2 mesh, a dipole correction, and Gaussian smearing of 0.02 eV, extrapolated to zero. Slabs and gases were relaxed in r²SCAN+rVV10. RPBE, rev-vdW-DF2 and HSE06 are single points on the r²SCAN+rVV10 structures and lattice, and of those only rev-vdW-DF2 has dispersion. The cell keeps the untreated lattice, so a modified layer can be strained. Energies have no zero-point, thermal or spin–orbit terms, and none is a barrier. Each slab's energy had a search for lower electronic states, spin-polarised ones included (a lighter one in HSE06). Each gas is the lowest of a few shapes, in each functional's own lowest spin, which needn't be the measured ground state.", "starting_surface": "Al₄₈H₃₆N₆₀, over 100.1 Å². The slab was cut from the bulk crystal, with 4 bilayers, and H on three in four of the back's N atoms, which fills its bands. The lowest 2 bilayers and those H are held. The best arrangements from annealing with the learned potential PET-MAD-S were at most 0.01 eV lower in DFT. The slab is undoped, so the field of the crystal's spontaneous polarisation isn't screened by carriers. Its lowest empty level lies at its back, which narrows its gap and can take an adsorbate's electron.", "search": "Basin hopping with short anneals, on the learned potentials PET-MAD-XS and PET-MAD-S (1.6), which have no spin, tried 3,881 structures, with the added atoms on the surface, in its bonds and beneath it. From the lowest, 400 more were tried on another learned potential. The lowest structures on like materials, at a neighbouring coverage (after a further search) and with other added elements were also tried here, first on a learned potential. The surface's own atoms could move, but none was added or lost. A structure didn't count if a molecule had come off (but for a hydride that hydrogen bonds hold), if two like added atoms had bonded, if one lay among the held atoms, or if it stood over 6 Å above the starting top. DFT calculated 20 of them and relaxed 17, with PET-MAD-S choosing the optimiser's steps. The lowest in this cell needn't be the real surface's form, nor one that it can reach.", "known_errors": "This surface's values haven't been checked against measurements. On elemental metals, r²SCAN+rVV10 overbound 14 measured adatoms by a mean 12% of their bonds (0.41 eV), and RPBE erred by 5%. Against nine measured enthalpies of reactions among main-group gases, the bare electronic energies were off by a mean 2% (0.16 eV) in r²SCAN+rVV10, 8% in RPBE, 5% in rev-vdW-DF2 and 2% in HSE06. Against four of tungsten's fluorides, which also lack spin–orbit coupling, r²SCAN+rVV10 overbound by a mean 7% (0.9 eV). Removal energies haven't been checked against measurements, and aren't etch rates. They can jump by several eV between coverages, with how well the hole heals. Of about 1,600 whose remaining atoms another calculation also reached, a fifth were over 10% lower with the rest in its lowest known form. RPBE's removal energies can be far below the others'. In one test each on Si, TiN and HfO₂, relaxing the slabs in RPBE at its own volume raised them by 1, 5 and 19% (up to 0.65 eV), which closed under a fifth of that difference. A second search, twice as hard and from another seed, ended over 0.05 eV a cell above or below the first in 3 of 78 plain overlayers, and in 33 of 76 rebuilt layers. Those 33 differed by a median 3% of the mean reaction energy (0.04 eV), and four by over 10%. On the same structures and one k-point, VASP differed from our DFT code by a mean 0.7% in both 173 reaction energies (0.01 eV) and 100 removal energies (0.03 eV). Lower structures can still have been missed. A rebuilt layer's shift of levels depends on the structure that its search ended in, which all the methods share. In 76 such layers a second search moved it by a mean 22% (0.24 eV) in r²SCAN+rVV10, and by up to 2 eV, with a change of sign. It moved 78 plain overlayers' shifts by a mean 4%, and seven of those by 0.05 to 0.5 eV.", "lowest_structure_in_r²SCAN+rVV10": "Back bonds broken in the cell: 3. Added atoms that lie beneath a neighbour, other than H on N, O or a halogen: 0. Atoms other than H, N, O, S and halogens that lie over 1.2 Å from the starting places that they best match: 1 Al (up to 4.6 Å; 1 lifted by over 1.5 Å, and at most 2.7). Still whole: 0 of the 2 HCl. New bonds to the starting surface's terminal groups aren't counted, though those can take part. Formed, and still on the surface: 1 NH₃ (1 bonded to an atom of the surface).", "reaction_energies_eV (negative is downhill)": [{"reaction": "HCl(g) → HCl(surface, split or whole)", "mean_from_the_starting_surface": {"r²SCAN+rVV10": -1.57, "RPBE": -1.2, "rev-vdW-DF2": -1.47, "HSE06": -1.39}, "methods_on_its_sign": "they agree", "mean_from_1_to_2_in_the_cell": {"r²SCAN+rVV10": -1.68, "RPBE": -1.13, "rev-vdW-DF2": -1.57, "HSE06": -1.43}}], "taking_off_an_atom": {"about": "The energy to take one atom of the surface into the gas, alone or with ligands from within 5 Å. PET-MAD-S ranked up to 12 unlike atoms that have enough within that reach, mostly with only their own and the nearest others, and DFT relaxed what the easiest of those left behind. That had no further search, so each value is an upper bound on its reaction's energy in this cell. A lone atom was taken from a modified site. Bonds and moves are net changes, since a like atom can drop into the hole. Only these products were tried.", "from_this_surface": [{"leaves_as": "NH₃(g)", "its_unpaired_electrons_in_r²SCAN+rVV10": 0, "energy_eV": {"r²SCAN+rVV10": 0.75, "RPBE": 0.31, "rev-vdW-DF2": 0.69, "HSE06": 0.54}, "methods_on_the_sign": "they agree", "bonds_cut": {"Al–N": 1}, "its_ligands": "It had 3 of its 3 ligands already.", "atoms_tried": 12, "largest_move_of_the_rest_Å": 1.77}]}, "the_modified_layer": {"about": "All in r²SCAN+rVV10, as means over each group. For the surface's own atoms, two numbers are the values before and after the modification. Bonds are judged by distance. A back bond joins two of the starting surface's atoms, other than H and terminal groups, and counts as broken once it's 25% longer or another atom has gone into it. ICOHP (more negative for a stronger covalent bond, and not a bond energy) and the bond order ICOBI come from our DFT code's own, still provisional projection, and compare only between bonds of the same elements. Bader's charges are left out where their basins are in doubt. Löwdin's depend on the projection, and show only trends.", "added_atoms": [{"atoms": "1 Cl, held by hydrogen bonds alone", "Bader_charge_e": -0.79, "Löwdin_charge_e": -0.64}, {"atoms": "1 Cl, bonded to 1 Al", "height_over_those_Å": 1.58, "Bader_charge_e": -0.84, "Löwdin_charge_e": -0.49, "Cl–Al": {"length_Å": 2.38, "ICOHP_eV": -4.63, "ICOBI": 0.53}}, {"atoms": "2 H, bonded to 1 N", "height_over_those_Å": 0.33, "Bader_charge_e": 0.38, "Löwdin_charge_e": 0.3, "H–N": {"length_Å": 1.026, "ICOHP_eV": -9.11, "ICOBI": 0.82}}], "lowest_and_highest_added_atom_over_the_starting_top_Å": [-2.75, 1.9], "mean_distance_to_the_nearest_like_added_atom_Å": {"Cl": 4.92, "H": 1.78}, "the_surface's_atoms": [{"atoms": "1 lifted Al, bonded to 1 Cl of the added atoms", "rise_Å": 2.73, "Bader_charge_e": [2.5, 2.52], "change_of_Löwdin_charge_e": 0.0, "back_bonds_an_atom": {"before": 3.0, "kept": 0.0, "broken": 3.0}}, {"atoms": "2 N, bonded to 1 H of the added atoms", "rise_Å": -0.02, "Bader_charge_e": [-2.49, -2.08], "change_of_Löwdin_charge_e": 0.09, "back_bonds_an_atom": {"before": 4.0, "kept": 3.0, "broken": 1.0}, "kept_back_bonds": {"to": "Al", "length_Å": [1.887, 1.892], "ICOHP_eV": [-5.73, -5.57], "ICOBI": [0.621, 0.586]}}], "broken_back_bonds_in_the_cell": 3, "held_by_hydrogen_bonds_alone": {"Cl⁻": 1}}, "levels_eV": {"about": "The edges are the highest filled and lowest empty levels on the mesh, from the vacuum over the top face. The whole slab's are often states of its untreated back, so the upper half's take only levels with a third or more of their weight above about the starting slab's middle, and can jump by 1 eV or more as a level crosses that share. They are a thin slab's, which may be surface states, and aren't the bulk's ionisation energy or electron affinity.", "edges": {"r²SCAN+rVV10": {"before": {"whole_slab": [-5.17, -2.33], "upper_half": [-5.17, -0.79]}, "after": {"whole_slab": [-5.74, -3.04], "upper_half": [-5.74, -1.32]}}, "HSE06": {"before": {"whole_slab": [-5.81, -2.39], "upper_half": [-5.81, -0.76]}, "after": {"whole_slab": [-6.32, -3.13], "upper_half": [-6.32, -1.25]}}}, "rise_of_the_vacuum_level_over_the_held_atoms'_potential": {"r²SCAN+rVV10": 0.71, "RPBE": 0.72, "rev-vdW-DF2": 0.69, "HSE06": 0.74}}, "other_structures": {"others_that_r²SCAN+rVV10_relaxed_to_within_0.01_to_0.2_eV_a_cell": 6, "some_with_other_sites_or_bonds (which needn't be the next lowest)": [{"r²SCAN+rVV10_energy_above_this_one_eV_a_cell": 0.3, "added_atoms": "2 Cl bonded to 1 Al; 2 H bonded to 1 N. Broken bonds of the surface's own: 3."}, {"r²SCAN+rVV10_energy_above_this_one_eV_a_cell": 0.4, "added_atoms": "2 H bonded to 1 N; 1 Cl bonded to 1 Al; 1 Cl held by hydrogen bonds alone. Broken bonds of the surface's own: 0."}]}, "structure": {"about": "Relaxed in r²SCAN+rVV10, in Cartesian Å, and without its 57 deepest atoms.", "cell": [[10.752, 0.0, 0.0], [-5.376, 9.311, 0.0], [0.0, 0.0, 31.0]], "added": ["Cl -4.28 7.74 15.41", "Cl 7.10 2.98 14.32", "H 8.11 3.27 10.77", "H 6.56 2.38 10.76"], "others": ["H 5.27 5.74 16.35", "H 4.13 4.80 15.60", "N 5.06 5.22 15.51", "H 5.72 4.43 15.44", "Al 5.41 6.31 13.83", "H -3.71 8.74 13.57", "H -1.51 8.20 13.56", "H 9.35 0.94 13.52", "H -1.61 4.46 13.50", "H 4.63 8.47 13.46", "H 5.00 2.13 13.46", "H 1.13 2.89 13.44", "H 7.10 0.88 13.42", "H 0.01 4.41 13.41", "H -2.90 6.48 13.40", "H 1.06 6.59 13.37", "H -1.04 2.48 13.33", "H 4.61 0.59 13.32", "H 2.55 8.73 13.31", "H 3.76 4.40 13.28", "H 2.73 2.73 13.25", "H -0.85 6.75 13.25", "H 0.88 8.75 13.23", "H 2.55 0.78 13.21", "H 2.74 6.68 13.20", "H 1.92 5.16 13.17", "H 5.32 4.00 13.15", "H 7.28 4.99 13.13", "H 0.87 0.79 13.13", "N 4.39 7.60 13.00", "N 1.74 9.26 12.97", "N -0.83 7.74 12.96", "N -0.84 1.56 12.96", "N 7.09 5.98 12.94", "N -0.81 4.75 12.94", "N 4.39 1.50 12.94", "N 1.92 3.28 12.94", "N 1.73 0.22 12.92", "N 1.87 6.18 12.92", "N 4.64 4.73 12.89", "Al 4.48 7.73 11.14", "Al 9.86 1.54 11.11", "Al -0.87 4.70 11.10", "Al -0.93 7.77 11.10", "Al 4.43 1.55 11.09", "Al 1.80 3.13 11.08", "Al 1.81 9.31 11.02", "Al 7.15 6.14 11.02", "Al 1.77 0.01 11.00", "Al 4.54 4.66 10.98", "Al 1.79 6.21 10.97", "N -4.48 7.76 10.49", "N 3.59 9.30 10.48", "N 0.88 7.77 10.47", "N 3.57 0.00 10.46", "N 0.89 1.58 10.46", "N -1.79 6.21 10.46", "N 3.58 3.11 10.45", "N 3.57 6.21 10.45", "N 0.90 4.67 10.44", "N -1.69 3.12 10.43", "N 6.21 1.48 10.43", "N 6.25 4.70 10.40", "Al 6.28 4.65 8.60", "Al 6.27 7.75 8.59", "Al 3.60 9.31 8.58", "Al 0.89 1.56 8.58", "Al -1.80 6.21 8.57", "Al 0.89 7.76 8.57", "Al -1.80 9.31 8.57", "Al 3.58 3.11 8.57", "Al 3.60 6.20 8.56", "Al 0.89 4.65 8.56", "Al -1.79 3.11 8.54", "Al 6.27 1.56 8.53", "N 1.79 0.00 7.96", "N 1.79 9.31 7.96", "N 1.79 6.21 7.96", "N 4.48 7.76 7.96", "N -0.89 7.76 7.96", "N -0.90 1.55 7.96", "N 1.79 3.10 7.95", "N 4.47 1.55 7.95", "N -0.90 4.66 7.95", "N 7.17 3.10 7.95", "N -3.58 6.21 7.94", "N 4.48 4.65 7.94"]}, "run_times": ["r²SCAN+rVV10 relaxation of the starting surface in our DFT code, with other functionals' single points (144 atoms): 1,039 s on 16 vCPUs (Intel Xeon).", "r²SCAN+rVV10 relaxations of a gas in our DFT code, with other functionals' single points, 2 runs (2 to 4 atoms): 56 to 291 s each on 8 vCPUs (AMD EPYC).", "relaxations with the treatment undone, on the learned potential PET-MAD-S (1.6): 45 s on 16 vCPUs (AMD EPYC 9755).", "HSE06 single points in our DFT code, from r²SCAN+rVV10's states, 2 runs (144 atoms): 499 to 1,386 s each on 32 vCPUs (Intel Xeon).", "basin hopping on the learned potentials PET-MAD-XS and PET-MAD-S (1.6), 5 runs (148 atoms): 1,699 to 2,784 s each on 16 vCPUs (AMD EPYC).", "random changes to structures, with no calculation, 2 runs: 8 to 13 s each on 4 vCPUs (AMD EPYC, Intel Xeon).", "relaxations with a learned potential, and not DFT, 5 runs (148 atoms): 2 to 32 s each on one shared H100.", "r²SCAN+rVV10 relaxations of a coverage's candidates in our DFT code, with other functionals' single points (148 atoms): 3,623 s on 16 vCPUs (Intel Xeon).", "r²SCAN+rVV10 relaxations of the surfaces that products leave behind, in our DFT code, with other functionals' single points (144 atoms): 320 s on 16 vCPUs (AMD EPYC)."]}